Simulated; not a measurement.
{"formula": "C17H21N", "space_group": "P-1", "property": "band gap", "method": {"name": "HSE06, without phonons or spin–orbit coupling, but for the values that name the coupling", "program": "dft", "known_error": "In our tests on crystals of molecules or rare-gas atoms, HSE06's gap was 2 to 4.6 eV narrower than our G₀W₀'s and 3.8 narrower than one measured band gap, though 0.3 above one edge of absorption."}, "notes": ["HSE06's band edges were sought on its k-mesh, at points where the ground state's bands lie at or near their edges, and where its own levels pointed to a narrower gap. So a place that symmetry doesn't fix is usually taken from those bands, and is only rough.", "Coordinates of k are in the reciprocal axes of the conventional cell."], "values": {"band_gap_eV": 4.84, "gap_type": "indirect", "valence_top_at": "Γ", "conduction_bottom_at": "zone-boundary point k = (0.5, 0, 0)", "least_direct_gap_eV": 4.87, "least_direct_gap_at": "near k = (0.07, −0.07, 0.27)", "band_gap_with_spin_orbit_eV": 4.84}, "structure": {"cell": {"a": 5.964, "b": 8.592, "c": 13.878, "alpha": 74.02, "beta": 78.48, "gamma": 69.99}, "sites": [["C", "2i", 0.0059, 0.2601, 0.1549], ["C", "2i", 0.0299, 0.2011, 0.8653], ["C", "2i", 0.0281, 0.0875, 0.1776], ["C", "2i", 0.0769, 0.2101, 0.4372], ["C", "2i", 0.0861, 0.7483, 0.2989], ["C", "2i", 0.1307, 0.1528, 0.7622], ["C", "2i", 0.137, 0.2191, 0.5372], ["C", "2i", 0.1736, 0.9662, 0.7781], ["C", "2i", 0.2006, 0.7277, 0.5533], ["C", "2i", 0.2161, 0.6231, 0.8247], ["C", "2i", 0.2254, 0.8064, 0.1191], ["C", "2i", 0.2492, 0.9536, 0.1541], ["C", "2i", 0.2783, 0.6974, 0.4465], ["C", "2i", 0.2956, 0.7752, 0.2221], ["C", "2i", 0.3938, 0.8494, 0.757], ["C", "2i", 0.395, 0.7428, 0.0331], ["C", "2i", 0.4158, 0.6769, 0.781], ["H", "2i", 0.0234, 0.3317, 0.8611], ["H", "2i", 0.099, 0.6111, 0.3169], ["H", "2i", 0.1357, 0.1169, 0.9262], ["H", "2i", 0.1611, 0.3032, 0.1209], ["H", "2i", 0.1567, 0.2886, 0.3732], ["H", "2i", 0.1438, 0.08, 0.4265], ["H", "2i", 0.1609, 0.3441, 0.5309], ["H", "2i", 0.2341, 0.4888, 0.8439], ["H", "2i", 0.2686, 0.8235, 0.5646], ["H", "2i", 0.2694, 0.6118, 0.6096], ["H", "2i", 0.292, 0.1883, 0.7272], ["H", "2i", 0.3005, 0.1204, 0.5621], ["H", "2i", 0.3169, 0.5614, 0.4477], ["H", "2i", 0.3282, 0.8133, 0.9608], ["H", "2i", 0.4075, 0.9926, 0.1201], ["H", "2i", 0.4392, 0.7331, 0.4098], ["H", "2i", 0.4173, 0.6087, 0.0397], ["H", "2i", 0.4121, 0.4156, 0.2342], ["H", "2i", 0.4278, 0.2448, 0.9685], ["H", "2i", 0.4776, 0.7045, 0.2387], ["H", "2i", 0.4514, 0.1068, 0.2766], ["N", "2i", 0.0724, 0.8005, 0.391]], "relaxed_in": "r²SCAN+rVV10", "starting_structure": "a measured one from the Crystallography Open Database"}, "ground_state": {"method": "r²SCAN+rVV10", "program": "dft", "energy_above_hull_meV_per_atom": 132, "band_gap_eV": 3.83, "magnetic_order": "none"}, "notes_on_the_results": {"notes": ["Spin–orbit coupling doesn't change the gap in r²SCAN on this structure, and so is taken not to change HSE06's."]}, "run_times": {"this_property": ["HSE06 single point with band energies (78 atoms, 12 k-points, bands at 9 k-points): 20 s on 32 vCPUs (AMD EPYC).", "r²SCAN single point, 2 runs (78 atoms): 9 s (18 k-points) and 29 s (72 k-points) on 16 vCPUs (Intel Xeon).", "r²SCAN single point with band energies, 2 runs (78 atoms, 18 k-points): 53 s (bands at 93 k-points) and 54 s (bands at 89 k-points) on 16 vCPUs.", "r²SCAN+SOC single point with band energies (78 atoms, 18 k-points, with a search for the band edges over many further k-points): 50 s on 16 vCPUs (Intel Xeon).", "Together these used 63 vCPU-minutes.", "Of these, the runs added for a study of the band edges with spin–orbit coupling (methods run: r²SCAN, r²SCAN+SOC) used 52 vCPU-minutes.", "A calculation may also rest on runs that weren't added for it."]}}